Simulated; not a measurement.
{"formula": "Pr5As2O10Cl", "space_group": "C2/m", "property": "elastic stiffness", "method": {"name": "r²SCAN, from the stresses under strains of about 1% with the atoms relaxed, at 0 K", "program": "our DFT code", "known_error": "In our tests of r²SCAN on semiconductors and insulators without moments, the bulk modulus was typically 6% from the measured one (167 crystals), and the shear modulus 4%, mostly too high (57)."}, "notes": ["The constants are the independent ones, in Voigt's notation, with x along a and y in the plane of a and b.", "The first three moduli are a polycrystal's, as Hill's means of Reuss's and Voigt's bounds, and they give the sound speeds and the Debye temperature. The hydrostatic bulk modulus is a single crystal's, in the limit of zero pressure. The minimum conductivity is Cahill's estimate of what vibrations alone would carry in the same solid fully disordered, at high temperature, and isn't the crystal's.", "An elastically stable crystal can still have unstable vibrations.", "With 4f held in the core, any softening from those electrons' order or their response to a strain is left out. In our tests on 19 such crystals of trivalent lanthanides, eight of them elements, the bulk modulus was typically 4% from the measured one.", "The remaining notes are on the crystal's structure and ground state.", "Pr is calculated as trivalent, with its 4f electrons held in the core, so their moment and levels are left out. Its PAW file is pslibrary's, regenerated with an added f projector that was set by agreement with VASP.", "Pr's filled 4f level can really lie above the anions' bands, and narrow the gap greatly.", "The gap in r²SCAN is usually too narrow, unless a real 4f level lies inside it."], "values": {"bulk_modulus_GPa": 96.9, "shear_modulus_GPa": 38.9, "young_modulus_GPa": 103, "poisson_ratio": 0.32, "elastically_stable": true, "elastic_constants_GPa": {"C11": 216, "C12": 84.2, "C13": 69.6, "C22": 180, "C23": 42.1, "C33": 132, "C44": 17.0, "C55": 41.9, "C66": 50.1, "C15": 11.6, "C25": 2.3, "C35": 13.8, "C46": 8.0}, "density_g_per_cm3": 5.9, "hydrostatic_bulk_modulus_GPa": 91.5, "bulk_modulus_bounds_GPa": [91.5, 102], "shear_modulus_bounds_GPa": [33.8, 44.0], "universal_anisotropy_index": 1.6, "bulk_over_shear_modulus": 2.49, "young_moduli_along_x_y_z_GPa": [156, 145, 106], "linear_compressibilities_along_x_y_z_per_TPa": [1.48, 3.51, 5.93], "longitudinal_sound_speed_km_per_s": 5.02, "transverse_sound_speed_km_per_s": 2.57, "mean_sound_speed_km_per_s": 2.88, "debye_temperature_K": 337, "minimum_lattice_thermal_conductivity_W_per_m_K": 0.87}, "structure": {"cell": {"a": 12.607, "b": 5.738, "c": 9.162, "beta": 116.93}, "sites": [["Pr", "2a", 0, 0, 0], ["Pr", "4i", 0.2515, 0, 0.8687], ["Pr", "4i", 0.5023, 0, 0.2944], ["As", "4i", 0.2165, 0, 0.3901], ["O", "4i", 0.3574, 0, 0.3936], ["O", "8j", 0.1197, 0.2539, 0.9158], ["O", "8j", 0.143, 0.2322, 0.2485], ["Cl", "2c", 0, 0, 0.5]], "relaxed_in": "r²SCAN", "starting_structure": "a calculated one from the Materials Project"}, "ground_state": {"method": "r²SCAN", "program": "our DFT code", "energy_above_hull_meV_per_atom": 0, "magnetic_order_without_4f_moments": "none"}, "run_times": {"this_property": ["Our DFT code, r²SCAN relaxation in a fixed cell for the elastic constants, 4 runs (18 atoms, 60 k-points): from 12 s to 26 s (both of those: 6 steps) on 16 vCPUs, summing to 77 s.", "Our DFT code, r²SCAN relaxation in a fixed cell for the elastic constants, 3 runs (18 atoms, 60 k-points): from 33 s to 59 s (both of those: 5 steps) on 4 vCPUs (Intel Xeon 6975P-C), summing to 2.1 min.", "Our DFT code, r²SCAN relaxation in a fixed cell for the elastic constants, 2 runs (18 atoms, 60 k-points, 5 steps): 4 to 5 s each on one H100 GPU.", "Together these used 29 vCPU-minutes and 9 s of an H100."]}}